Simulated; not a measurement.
{"formula": "ThNI", "space_group": "P4/nmm", "property": "Seebeck coefficient against doping and temperature", "of": {"carriers": "electrons"}, "method": {"name": "Boltzmann equation at a constant relaxation time, on r²SCAN's bands with spin–orbit coupling and without rVV10", "program": "The DFT code and BoltzTraP2 26.3.1", "known_error": "In our only tests with gaps over 1 eV in r²SCAN, on three oxides and TiCoSb, whose gaps reach 2.2 eV, it fell short of all 14 measured coefficients, typically by a third. Our checks add no k-points between the lines that a note describes, so a value can occasionally be off by several times what they show, above all where many bands cross near an edge, as in a supercell."}, "notes": ["Each mass is that of one parabolic band with as many electrons and the same conductivity or Seebeck coefficient.", "While one sign of carrier conducts, the coefficient depends on how the relaxation time changes with energy, and not on its length. The second set of values has scattering in proportion to the density of states, which in doped crystals missed measurements by more, nearly always falling short, and sometimes had the wrong sign.", "Doping only moves the Fermi level in the static crystal's bands, which is crude at 10²¹ per cm³. Phonon drag and polarons are left out, and whether the crystal can be so doped or so heated isn't calculated.", "The remaining notes are on the crystal's structure and ground state.", "The gap in r²SCAN+rVV10 is typically 20 to 30% too narrow, by our tests.", "With spin–orbit coupling a gap in r²SCAN+rVV10 is usually too narrow, so it needn't be nearer the real one than the gap without."], "caution": "Some of these results are doubtful; see the notes after them.", "structure": {"origin_choice": 2, "cell": {"a": 4.108, "c": 9.268}, "sites": [["Th", "2c", 0.25, 0.25, 0.1227], ["N", "2a", 0.75, 0.25, 0], ["I", "2c", 0.25, 0.25, 0.6643]], "relaxed_in": "r²SCAN+rVV10", "starting_structure": "a calculated one from the Materials Project"}, "values": {"net_doping_per_cm3": [1e+18, 1e+19, 1e+20, 1e+21], "seebeck_coefficient_microvolt_per_K": {"300 K": [-502, -307, -128, -25], "600 K": [-581, -383, -190, -62], "900 K": [-630, -432, -238, -96]}, "seebeck_coefficient_with_scattering_by_density_of_states_microvolt_per_K": {"300 K": [-453, -260, -104, 6], "600 K": [-547, -350, -164, 3], "900 K": [-591, -393, -199, -17]}, "seebeck_coefficient_by_axis_microvolt_per_K": {"a": {"300 K": [-505, -309, -129, -23], "600 K": [-582, -385, -191, -55], "900 K": [-629, -431, -236, -87]}, "c": {"300 K": [-447, -250, -62, -211], "600 K": [-524, -326, -144, -266], "900 K": [-670, -475, -313, -269]}}, "conductivity_over_relaxation_time_1e18_per_ohm_m_s": {"300 K": [0.035, 0.34, 3.3, 22], "600 K": [0.031, 0.31, 3.0, 22], "900 K": [0.028, 0.28, 2.7, 20]}, "conductivity_over_relaxation_time_by_axis_1e18_per_ohm_m_s": {"a": {"300 K": [0.05, 0.49, 4.8, 33], "600 K": [0.046, 0.46, 4.4, 32], "900 K": [0.042, 0.41, 4.0, 29]}, "c": {"300 K": [0.0045, 0.043, 0.26, 0.81], "600 K": [0.0025, 0.024, 0.18, 2.1], "900 K": [0.002, 0.02, 0.19, 3.0]}}, "fermi_level_above_the_conduction_band_bottom_eV": {"300 K": [-0.09, -0.02, 0.06, 0.35], "600 K": [-0.23, -0.11, 0.03, 0.32], "900 K": [-0.39, -0.21, -0.02, 0.28]}, "conductivity_mass_in_electron_masses": {"300 K": [0.81, 0.82, 0.86, 1.3], "600 K": [0.9, 0.9, 0.93, 1.3], "900 K": [0.99, 0.99, 1.0, 1.4]}, "seebeck_mass_in_electron_masses": {"300 K": [1.1, 1.1, 1.1, 0.83], "600 K": [0.99, 0.98, 0.95, 1.1], "900 K": [0.96, 0.96, 0.95, 1.1]}, "highest_power_factor_over_relaxation_time_1e10_W_per_m_K2_s": {"300 K": 5.4, "600 K": 11, "900 K": 19}, "doping_at_that_power_factor_per_cm3": {"300 K": 7e+19, "600 K": 1e+20, "900 K": 1e+21}, "seebeck_coefficient_at_that_power_factor_microvolt_per_K": {"300 K": -152, "600 K": -166, "900 K": -96}, "with_a_coefficient_of_at_least_100_microvolt_per_K": {"highest_power_factor_over_relaxation_time_1e10_W_per_m_K2_s": {"900 K": 18}, "doping_at_that_power_factor_per_cm3": {"900 K": 9e+20}, "seebeck_coefficient_at_that_power_factor_microvolt_per_K": {"900 K": -100}}, "gap_of_these_bands_eV": 2.83}, "ground_state": {"method": "r²SCAN+rVV10", "program": "dft", "energy_above_hull_meV_per_atom": 0, "magnetic_order": "none"}, "notes_on_the_results": {"notes": ["The bands have a gap of 2.83 eV, against a gap of 3.06 eV without spin–orbit coupling. r²SCAN puts empty f bands too low and filled ones too high, so these results would be unreliable if the narrow f bands of Th lay near a band edge, which this calculation doesn't tell.", "Within 0.3 eV of their bottom, the conduction bands have minima at Γ (one valley).", "The sums count the calculated bands' states within 1.2 eV of the band edges, with BoltzTraP2's limit on the Fermi function's argument (fd._FD_XMAX) set to 60. For the second set, our script finds the mean squared velocity at each energy in bins of 0.005 meV, on up to eight randomly shifted k-meshes.", "BoltzTraP2 interpolated the bands from 522 k-points that symmetry leaves distinct, and misses further points near the edges by about 1 meV. The crystal's lattice planes lie up to 9.3 Å apart, so each k-point near a band edge was put on a line of 16 across the zone, at right angles to those planes. As a check, the sums were repeated with lines of half as many, and with a Fourier series that is smoother from one line to the next, each time with other random shifts. That changes the given tables of Seebeck coefficients and conductivities by 1% or less, with a coefficient's size taken as at least 86 μV/K and at most 500.", "The values without an axis are for grains of all orientations side by side. It can conduct under 5% as well along c as it does at best, so the coefficient there is of little use.", "The highest power factor is sought among the dopings of 10¹⁷ to 10²¹ per cm³ that give the coefficient the carriers' own sign, and leave the Fermi level within 0.5 eV of the gap. At 900 K it is still rising at one of those limits. At 900 K its coefficient is under 100 μV/K in size, so the carriers' own conduction of heat would leave a poor thermoelectric."]}, "run_times": {"this_property": ["r²SCAN single point, 2 runs (6 atoms): 8 s (64 k-points) and 11 s (256 k-points) on 4 vCPUs (AMD EPYC).", "r²SCAN single point with band energies, 2 runs (6 atoms, 64 k-points): 8 s (bands at 10 k-points) and 11 s (bands at 55 k-points) on 4 vCPUs (AMD EPYC).", "r²SCAN+SOC single point with band energies, 2 runs (6 atoms, 64 k-points): 10 s (bands at 40 k-points) and 12 s (bands at 94 k-points) on 16 vCPUs (AMD EPYC).", "r²SCAN+SOC single point with band energies (6 atoms, 64 k-points, bands at 23 k-points): 18 s on 4 vCPUs (AMD EPYC).", "r²SCAN+SOC single point with band energies, 2 runs (6 atoms, 64 k-points): 99 s (bands at 200 k-points) and 2.9 min (bands at 199 k-points) on 4 vCPUs (Intel Xeon).", "BoltzTraP2, band interpolation and Boltzmann transport, 3 runs (6 atoms, 9 bands): from 14 s to 17 s (both of those: 522 irreducible k-points) on 4 vCPUs (AMD EPYC), summing to 45 s.", "BoltzTraP2, band interpolation and search for valleys (6 atoms, 9 bands, 129 irreducible k-points): 3 s on 4 vCPUs (AMD EPYC).", "Together these used 31 vCPU-minutes."]}}